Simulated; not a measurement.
{"formula": "Sc2V2O7", "space_group": "P-1", "property": "relaxed structure and formation energy", "method": {"name": "r²SCAN+U (U = 1 eV on V)", "program": "dft", "known_error": "On oxides and halides with a U in our tests, it missed measured formation enthalpies by 0.03 eV per atom and volumes by 1% on average. Its competing phases and elements may have used any of our builds. Put on one zero, their energies agreed within 0.13 meV per atom in nine of ten, but about one magnetic run in fifty ended in another state."}, "notes": ["A learned potential took the relaxation's first steps, and DFT finished it. No distortion of lower symmetry was looked for, except any that an order of spins or orbitals brings, so the crystal may be unstable against one.", "The hull is built from a list of measured and predicted phases of these elements, in the same method. Most of those were relaxed by a learned potential and then loosely by DFT, which in a few left the potential's cell as it was.", "The energies of the metals with a U, and of O₂, F₂ and Cl₂, each have a shift that is fitted to measured formation enthalpies.", "A label such as Sc1 counts that element's sites, in the structure's order.", "The crystal's structure is within 0.1 Å of space group C2/m.", "The formation energy is relative to hcp Sc (ferromagnetic in r²SCAN, unlike the real metal; the moments lower that metal by about 40 meV per Sc atom), V's fitted energy and O₂'s fitted energy.", "In our tests on six oxides and oxyhalides of Ti or V with one d electron, the gap in r²SCAN with a U was 0.1 to 0.7 eV too narrow in three, but about 0.8 too wide in the three whose measured gaps are only 0.1 to 0.2 eV.", "r²SCAN+U can choose the wrong magnetic order, or give one to a crystal that really has none.", "A U can give moments to a compound with one d electron that really has none, as it does the metal SrVO₃, and VO₂, whose ions really pair.", "With a U, an order of the d orbitals can distort a crystal far more than it really does."], "caution": "Some of these results are doubtful; see the notes after them.", "values": {"formation_energy_eV_per_atom": -3.13, "energy_above_hull_meV_per_atom": 17, "band_gap_eV": 0.72, "density_g_per_cm3": 3.6, "volume_Å3_per_atom": 12.74, "magnetic_order": "ferromagnetic", "kind_of_order_is_decided_in_this_method": false, "net_moment_μB_per_formula_unit": 2.0, "dimensions_of_bonding": 3, "is_polar": false, "nearest_neighbours_Å": {"V–O": 1.74, "Sc–O": 2.04}, "neighbours": {"Sc1 and Sc2": "6 O at 2.04 to 2.16 Å", "V1 and V2": "5 O (4 at 1.74 to 1.88 and 1 at 2.15 to 2.25 Å) [VO₅ trigonal bipyramid]", "O1 and O2": "2 V (1 at 1.84 to 1.88 and 1 at 2.15 to 2.25 Å) and 2 Sc at 2.15 to 2.16 Å", "O3, O4, O5 and O6": "1 V at 1.80 to 1.81 Å and 2 Sc at 2.04 to 2.16 Å", "O7": "2 V at 1.74 and 1.78 Å (178° apart)"}, "shortest_distances_of_other_pairs_Å": {"V–V": 3.07, "Sc–V": 3.18, "Sc–Sc": 3.32}, "lowest_mixture_of_other_formulas": [{"formula": "ScVO4", "space_group": "I4_1/amd", "share_of_atoms": 0.436, "formation_energy_eV_per_atom": -3.066, "structure_is_from": "the Materials Project"}, {"formula": "V3O5", "space_group": "P-1", "share_of_atoms": 0.291, "formation_energy_eV_per_atom": -2.519, "structure_is_from": "the Materials Project"}, {"formula": "Sc2O3", "space_group": "Ia-3", "share_of_atoms": 0.273, "formation_energy_eV_per_atom": -3.946, "structure_is_from": "the Materials Project"}], "energy_above_that_mixture_meV_per_atom": 17}, "structure": {"cell": {"a": 5.447, "b": 7.076, "c": 7.827, "alpha": 86.2, "beta": 80.23, "gamma": 70.53}, "sites": [["Sc", "2i", 0.1848, 0.3424, 0.3426], ["Sc", "2i", 0.1885, 0.8442, 0.844], ["V", "2i", 0.2446, 0.8229, 0.4329], ["V", "2i", 0.2501, 0.3244, 0.9248], ["O", "2i", 0.0671, 0.0802, 0.3502], ["O", "2i", 0.0769, 0.5773, 0.8485], ["O", "2i", 0.0999, 0.6301, 0.4247], ["O", "2i", 0.1058, 0.1284, 0.9308], ["O", "2i", 0.44, 0.2981, 0.0982], ["O", "2i", 0.446, 0.8003, 0.5975], ["O", "2i", 0.4974, 0.7522, 0.2502]], "relaxed_in": "r²SCAN+U (U = 1 eV on V)", "before_relaxation": {"source": "a calculated one from the Materials Project", "space_group": "C2/m", "cell": {"a": 6.316, "b": 9.066, "c": 5.193, "beta": 100.03}, "sites": [["Sc", "4g", 0, 0.314, 0], ["V", "4i", 0.2536, 0, 0.3925], ["O", "2c", 0, 0, 0.5], ["O", "4i", 0.4307, 0, 0.7298], ["O", "8j", 0.225, 0.1704, 0.1976]]}}, "notes_on_the_results": {"notes": ["Opposed spins lay about as low or lower in the rougher runs, and that order may not have been relaxed in the structure by which parallel spins then gained, so the kind of order isn't decided.", "The crystal's relaxation began in space group C2/m with 11 atoms in the primitive cell, and didn't keep that symmetry.", "Through its 6 O, each Sc shares edges with 3 Sc and 2 V, and corners with 4 V. Through its 5 O, each V shares edges with 2 Sc and 1 V, and corners with 4 Sc and 1 V (V–O–V 178°).", "Learned potentials relaxed some other structures of this formula and put them higher, and DFT didn't calculate them, so one may still be lower.", "Occupations of the d shells' natural orbitals, out of 1 for each spin, with U = 1 eV on V: V2, majority 0.83, 0.43, 0.30 × 2, 0.28 and minority 0.28, 0.26, 0.25, 0.17, 0.14; V1, majority 0.86, 0.47, 0.31, 0.29, 0.27 and minority 0.28, 0.25, 0.24, 0.15, 0.13.", "The electrons with a U may settle in several states, and this is the lowest that a search found in this cell. The orbitals with a U have less symmetry than the starting structure, and the atoms were free to follow.", "Whether the band gap is direct is left open, since the calculated cell is nearly 2 copies of a smaller one, whose bands it folds together."]}, "run_times": {"relaxation_and_ground_state": ["r²SCAN+U single point, 12 runs: from 7 s (11 atoms, 75 k-points, spin-polarised) to 86 s (22 atoms, 160 k-points, spin-polarised) on 4 vCPUs, summing to 4.5 min.", "r²SCAN+U single point, 20 runs (spin-polarised): from 8 s (22 atoms, 72 k-points, light settings) to 91 s (44 atoms, 80 k-points) on 16 vCPUs, summing to 9.1 min.", "r²SCAN+U relaxation (11 atoms, 144 k-points, spin-polarised, 6 steps): 53 s on 4 vCPUs (Intel Xeon Platinum 8259CL).", "r²SCAN+U relaxation, 3 runs (spin-polarised): from 15 s (22 atoms, 72 k-points, 6 steps) to 2.5 min (44 atoms, 80 k-points, 3 steps) on 16 vCPUs, summing to 4.0 min.", "r²SCAN+U relaxation (22 atoms, 40 k-points, spin-polarised, 9 steps): 5 s on one H100 GPU.", "r²SCAN+U relaxation (22 atoms, 40 k-points, spin-polarised, 7 steps): 2.5 min on 16 vCPUs (AMD EPYC).", "r²SCAN+U single point, 2 runs (22 atoms, 144 k-points, spin-polarised): 1.9 to 3.3 min each on 16 vCPUs (AMD EPYC).", "r²SCAN+U search for the lowest filling of the orbitals (44 atoms, 8 k-points, spin-polarised, light settings): 15 s on one H100 GPU.", "r²SCAN+U single point with band energies (22 atoms, 160 k-points, bands at 246 k-points, spin-polarised): 49 s on 16 vCPUs (AMD EPYC).", "r²SCAN+U single point with band energies (22 atoms, 160 k-points, bands at 60 k-points, spin-polarised): 4 s on one H100 GPU.", "Together these used 6.1 vCPU-hours and 24 s of an H100."]}}